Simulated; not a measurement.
{"formula": "Ba2CaAl2P4", "space_group": "C2/m", "property": "point defect", "of": {"defect": "C on P's site", "site": ["P", "4i", 0.2109, 0, 0.1747]}, "method": {"name": "r²SCAN+rVV10 supercell at one k-point, searched from several starting structures in PBEsol, corrected for its size, and set against HSE06's band edges", "program": "VASP 6.6.1, with our DFT code for the band edges and the permittivity, and pydefect 0.10.1 for the correction", "known_error": "Twenty-four acceptors' levels were 0.26 eV from measured ones on average, and mostly too deep; formation energies were 0.5 eV off for Schottky and Frenkel pairs, nearly all in halides, and a like calculation of neutral oxygen vacancies was 0.8 eV off."}, "notes": ["Charges from +1 to −1 were calculated, in a supercell of 54 atoms whose images lie 10.7 Å apart. There, at one mean-value k-point, away from Γ, VASP relaxed eleven defect structures with PBEsol, and then, with r²SCAN+rVV10, the best at each charge that the defect held. A relaxation stops, often at its first step in the second functional, once it is predicted to gain under 4 meV more in the first or 8 meV in the second, and that gain is counted. One that runs out of steps may have up to 50 meV left. The size correction (after Kumagai and Oba) uses a static permittivity of 14.5 to 17.1 by axis. Of two sites it is on the one that is lowest at a charge of −1, by 1.12 eV in PBEsol. Its other charges were started only there, and on another site its levels may differ.", "Only the nearest neighbours are listed, so longer bonds may be left out."], "caution": "Some of these results are doubtful; see the notes after them.", "values": {"host_band_gap_eV": 1.01, "stable_charges": [0, -1], "transition_levels": [{"charges": "0/-1", "above_valence_band_eV": 0.04, "below_conduction_band_eV": 0.97, "kind": "shallow acceptor"}], "formation_energy_with_fermi_level_at_valence_band_top_eV": {"0": 2.39, "-1": 2.43}, "formation_energy_with_fermi_level_in_mid_gap_eV": 1.92, "growth_for_these_energies": {"favours_the_defect": "most", "chemical_potentials_from_elements_at_0_K_eV": {"C": 0.0, "P": -1.38}, "in_equilibrium_with": ["the phases into which the crystal would decompose, in its place", "elemental C", "solid Ca₃Al₂P₄ from the Materials Project", "solid Al₄C₃ from the Materials Project", "solid Ca₃AlP₃ (structure by analogy)"]}}, "structure": {"cell": {"a": 15.568, "b": 4.015, "c": 7.581, "beta": 109.69}, "sites": [["Ba", "4i", 0.1233, 0, 0.5421], ["Ca", "2a", 0, 0, 0], ["Al", "4i", 0.329, 0, 0.0229], ["P", "4i", 0.2109, 0, 0.1747], ["P", "4i", 0.4723, 0, 0.2469]], "relaxed_in": "r²SCAN+rVV10", "starting_structure": "a calculated one from the Alexandria database"}, "ground_state": {"method": "r²SCAN+rVV10", "program": "our DFT code", "energy_above_hull_meV_per_atom": 6, "magnetic_order": "none"}, "notes_on_the_results": {"notes": ["Aligned by the mean electrostatic potential, HSE06's valence-band top lies 0.27 eV below r²SCAN+rVV10's, and its conduction-band bottom 0.11 eV above r²SCAN+rVV10's, whose gap is 0.64 eV with the supercell's settings. Unless it is said below, a deep level stays put while those edges move, so its depth changes by that edge's shift.", "The level (0/−1) is shallow: no deeper state of its hole was found by a search that began in PBEsol, and a hydrogen-like model with a calculated band mass of 0.77 free-electron masses binds it by roughly 0.04 eV.", "At a charge of −1, it has 3 Al at 2.01 Å, 1 Ca at 3.04 Å and 2 Ba at 3.46 to 3.49 Å, where P had 3 Al at 2.46 Å, 1 Ca at 3.10 Å and 3 Ba at 3.40 to 3.49 Å (of which 1 Ba is now 3.88 Å away), and lies 0.4 Å off the site.", "These energies put the crystal 6 meV per atom above its competing phases of other formulas, which is within the functional's error, so it is taken as level with them, which narrows the chemical potentials' range or fixes them.", "With the Fermi level at the valence-band top, the formation energy is 3.43 eV at a charge of +1. By these runs that charge is never stable, and in a larger cell the defect may not keep it.", "The remaining notes are on the crystal's structure and ground state.", "At its size, the gap in r²SCAN+rVV10 is typically 20 to 40% too narrow, by our tests, and can be under half the real one."]}, "run_times": {"this_property": ["Our DFT code, r²SCAN single point, 2 runs (9 atoms): 9 s (48 k-points) and 17 s (200 k-points) on 4 vCPUs (AMD EPYC).", "Our DFT code, r²SCAN single point with band energies (9 atoms, 108 k-points, bands at 179 k-points): 9 s on 16 vCPUs (AMD EPYC).", "Our DFT code, r²SCAN single point with band energies, 2 runs (9 atoms, 108 k-points): 12 s (bands at 37 k-points) and 20 s (bands at 32 k-points) on 4 vCPUs (AMD EPYC).", "Our DFT code, HSE06 single point with band energies (9 atoms, 80 k-points, bands at 3 k-points): 2.0 min on 16 vCPUs (AMD EPYC).", "Our DFT code, r²SCAN single point with band energies (9 atoms, 96 k-points, bands at 4 k-points): 12 s on 4 vCPUs (AMD EPYC).", "Our DFT code, r²SCAN DFPT Γ-point phonons, permittivity and Born charges with their ground state (9 atoms, 200 k-points, 945-point k-mesh for the density and further k-points of its own for the field's response): 1.7 min on 16 vCPUs (AMD EPYC).", "pydefect, finite-size charge corrections, 11 runs: 2 s each on 4 vCPUs (Intel Xeon), summing to 22 s.", "Its runs, timed or not, include those on the perfect crystal, and any on an element, but not those behind its hull of competing phases."]}}